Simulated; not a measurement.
{"formula": "Ca3Y3MnSe8", "space_group": "R-3m", "property": "electric field gradients and quadrupole couplings", "method": {"name": "r²SCAN+rVV10", "program": "dft", "known_error": "In our tests on 74 crystals, none a known magnet or with a U, 83 quadrupole couplings lay typically 10% from the measured ones, but small ones can be far off, and in four salts with nearly degenerate d orbitals Fe's Mössbauer splittings were mostly 1.6 to 3 times too large."}, "notes": ["The gradients are for atoms at rest. Vzz is the tensor's principal value of largest size. A coupling is the size of eQVzz/h, for the isotope's tabulated quadrupole moment Q (Stone, IAEA, INDC(NDS)-0833, 2021). A site's number counts its element's sites in the structure's order.", "The gradients are those of the magnetic state, whose order, uneven filling of the orbitals or slight distortion can give a site a gradient or an asymmetry that the structure's symmetry forbids. Where it makes a site's atoms differ, the largest is given. An NQR line leaves out the hyperfine field of that order, which would split it.", "The remaining notes are on the crystal's structure and ground state.", "Without a U, r²SCAN+rVV10 can turn an insulating sulfide or selenide with moments into a metal, as r²SCAN did GaV₄S₈ in our tests, though most such metals had no gap in HSE06 either.", "r²SCAN+rVV10 can give a metal moments that are too large, or that the real one lacks, and can choose the wrong order."], "caution": "Some of these results are doubtful; see the notes after them.", "structure": {"cell": {"a": 8.115, "c": 20.236}, "sites": [["Ca", "9d", 0.5, 0, 0.5], ["Y", "9e", 0.5, 0, 0], ["Mn", "3a", 0, 0, 0], ["Se", "6c", 0, 0, 0.2515], ["Se", "18h", 0.1628, 0.8372, 0.0785]], "relaxed_in": "r²SCAN+rVV10", "starting_structure": "a calculated one from the Alexandria database"}, "values": {"sites": {"Ca": {"Vzz_1e21_V_per_m2": 0.66, "asymmetry": 0.68, "isotope": "43Ca", "quadrupole_coupling_size_MHz": 0.654, "highest_NQR_line_MHz": 0.133}, "Y": {"Vzz_1e21_V_per_m2": 2.42, "asymmetry": 0.39}, "Mn": {"Vzz_1e21_V_per_m2": 0.03}, "Se1": {"Vzz_1e21_V_per_m2": 0.44, "asymmetry": 0.0}, "Se2": {"Vzz_1e21_V_per_m2": -0.84, "asymmetry": 0.68}}}, "ground_state": {"method": "r²SCAN+rVV10", "program": "dft", "energy_above_hull_meV_per_atom": 55, "magnetic_order": "antiferromagnetic", "kind_of_order_is_decided_in_this_method": false}, "notes_on_the_results": {"notes": ["At Mn, a coarser mesh of k-points changes the gradient by 28%.", "By Löwdin's projections, Mn's d orbitals hold 5.34 electrons, and dxy + dx²−y² − (dxz + dyz)/2 − dz² is 0.00, with z along the axis of Vzz. These counts move charge from anions to cations, so they compare only between sites with like neighbours, and to about 0.03 electron. A positive imbalance makes Vzz more positive, but uneven p orbitals, which aren't counted, often outweigh it.", "At Ca, Y, Se1 and Se2, a coarser mesh of k-points may change the gradient by up to a quarter, or by 0.04 × 10²¹ V/m² where it is small.", "At Mn the asymmetry comes out as 0.00, with Vzz along c, and 55Mn's coupling and highest NQR line as 0.274 and 0.082 MHz. Only Vzz is given as a value, and it shows only that the gradient is near zero, since in a metal so small a one may be mostly the k-mesh's noise.", "The remaining notes are on the crystal's structure and ground state.", "The magnetic order is undecided, since the lowest states are too close to rank with confidence. The spins lie 8.1 Å or more apart and hardly couple, so they would be paramagnetic at all but the lowest temperatures.", "The ground state's Fermi level lies about 0.5 eV above a gap of about 0.8 eV, with 2 electrons between them for every 30 atoms."]}, "run_times": {"this_property": ["r²SCAN+rVV10 single point with electric field gradients, 2 runs (30 atoms, spin-polarised): 71 s (75 k-points) and 90 s (196 k-points) on 16 vCPUs (Intel Xeon).", "r²SCAN+rVV10 single point (30 atoms, 108 k-points, spin-polarised): 86 s on 16 vCPUs (Intel Xeon).", "Together these used 66 vCPU-minutes."]}}